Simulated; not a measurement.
{"formula": "Rh5ZnAl4", "space_group": "P4/mmm", "property": "optical response and colour of a metal", "method": {"name": "r²SCAN", "program": "dft", "known_error": "In our tests on 21 metals, its reflectance near 633 nm missed the measured one by 4 percentage points in the median, but by 19 to 28 in copper, TiN and AuAl₂, and in an earlier test by 38 in VN."}, "notes": ["The spectrum is that of independent particles, without local fields or spin–orbit coupling. The free electrons' damping isn't calculated, but taken as 0.1 eV. The transitions between bands are smeared by 0.1 eV, and their lifetimes, which would smooth peaks and dips, are left out.", "A reflectance is a flat surface's at normal incidence, and the colour is that of its mirror reflection in daylight. They and ε are means over polarisations. The film is free-standing and has that mean ε, and the sunlight is AM1.5G. The sphere is far smaller than the wavelength, and a value for a range is a mean over photon energy.", "The lowest plasmon is taken as the first energy at which ε₁ rises through zero with an ε₂ under 2, or under 5 if that zero is sharp. The strongest peak of energy loss can lie far higher. Over 8 eV ε₁ often grazes zero, so the plasmon can be many eV wide, and another zero could have counted. Its energy hasn't been tested against measurement."], "structure": {"cell": {"a": 2.975, "c": 14.914}, "sites": [["Rh", "1a", 0, 0, 0], ["Rh", "2g", 0, 0, 0.1988], ["Rh", "2g", 0, 0, 0.3968], ["Zn", "1d", 0.5, 0.5, 0.5], ["Al", "2h", 0.5, 0.5, 0.1007], ["Al", "2h", 0.5, 0.5, 0.3026]], "relaxed_in": "r²SCAN", "starting_structure": "a calculated one from the Open Quantum Materials Database"}, "values": {"unscreened_plasma_energy_of_free_electrons_eV": 4.47, "least_unscreened_plasma_energy_over_polarisations_eV": 4.24, "polarisation_of_plasmon_and_onset": "none, as they are those of the mean ε", "lowest_plasmon_eV": 19.85, "interband_onset_eV": null, "reflectance_percent": {"450 nm": 47, "550 nm": 48, "633 nm": 50, "650 nm": 51}, "permittivity_at_633_nm": {"ε1": 1.2, "ε2": 17}, "interband_ε2": {"0.5 eV": 32, "0.75 eV": 21, "1 eV": 23, "1.25 eV": 23, "1.5 eV": 20, "2 eV": 17, "3 eV": 13, "5 eV": 4.7}, "colour_CIELAB": {"L*": 75, "a*": 1, "b*": 1, "C*": 2}, "sunlight_absorbed_by_an_opaque_piece_percent": 46, "daylight_through_a_10_nm_film_percent": 28, "width_of_hyperbolic_range_eV": 0.0, "absorption_of_a_small_sphere_in_water_um2_per_um3": {"400 to 700 nm": 17, "700 to 1350 nm": 6.4}, "mean_interband_ε2_from_800_to_2500_nm": 23}, "ground_state": {"method": "r²SCAN", "program": "dft", "energy_above_hull_meV_per_atom": 4, "magnetic_order": "none"}, "notes_on_the_results": {"notes": ["The free electrons' plasma energy is 4.47 eV (4.6 across c and 4.2 along c). The mean ε₁ first rises through zero at 1.11 eV, but with an ε₂ of 25 that is too damped to count as a plasmon. The lowest zero that is sharp, or has little loss, is the plasmon at 19.85 eV.", "Up to 8 eV, the mean ε₂ of the transitions between bands has a local peak of 9.1 at 6.4 eV. It is already over 1 at 0.3 eV, the lowest energy that is looked at, so no onset is given. A clear window, in which it stays under 1 just above the plasmon, is looked for only where the plasmon lies under 5 eV.", "Between 0.5 and 5 eV, a small sphere of it in water absorbs with its most prominent peak at 4.60 eV, where its cross-section for each volume is 61 μm² per μm³ and ε is 0.15 + 5.6i for the polarisation that absorbs most. The sphere's plasmon needs ε₁ near −3.5 and a small ε₂.", "From 2.64 eV to 3.01 eV, ε₁ is negative for one polarisation and positive for another, and that is the widest of several such stretches. But to count as hyperbolic it has to be larger in size than ε₂ in both, and no such range is 0.05 eV wide. Within that stretch it comes nearest at 2.94 eV, where ε is −0.54 + 13i across c and 0.59 + 13i along c."]}, "run_times": {"this_property": ["r²SCAN single point with independent-particle optics (10 atoms, 400 k-points, 67 empty bands, k·p interpolation between the k-points): 18 min on 4 vCPUs (AMD EPYC)."]}}